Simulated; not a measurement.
{"formula": "CsRbAuBr", "space_group": "R3m", "property": "relaxed structure and formation energy", "method": {"name": "r²SCAN+rVV10", "program": "our DFT code"}, "notes": ["A learned potential took the relaxation's first steps, and DFT finished it. No distortion of lower symmetry was looked for, except any that an order of spins or orbitals brings, so the crystal may be unstable against one.", "The values with spin–orbit coupling rest on a further run, with no atom moved. All the others leave it out. In our tests on six compounds, our DFT code and VASP differed by 0.01 eV per atom on average in the coupling's effect on the formation energy.", "The hull is built from a list of measured and predicted phases of these elements, in the same method. Most of those were relaxed by a learned potential and then loosely by DFT, which in a few left the potential's cell as it was.", "In our tests the cohesive energies of 22 transition metals missed by 0.4 eV per atom on average, and a compound carries its elements' errors in proportion.", "The formation energy is relative to bcc Cs, bcc Rb, fcc Au and solid Br₂.", "Our list of phases has no other structure of this formula, so none was compared.", "In our tests on compounds of Rh, Ir, Pd, Pt or Au with oxygen or a halogen, the gap in r²SCAN+rVV10 was typically 30 to 50% narrower than HSE06's, which may itself be too wide."], "values": {"formation_energy_eV_per_atom": -1.086, "energy_above_hull_meV_per_atom": 74, "cohesive_energy_eV_per_atom": 2.81, "band_gap_eV": 3.14, "gap_is_direct": false, "least_direct_gap_eV": 3.36, "density_g_per_cm3": 4.76, "volume_Å3_per_atom": 43.18, "magnetic_order": "none", "formation_energy_with_spin_orbit_eV_per_atom": -1.051, "band_gap_with_spin_orbit_eV": 3.1, "least_direct_gap_with_spin_orbit_eV": 3.29, "dimensions_of_bonding": 3, "is_polar": true, "nearest_neighbours_Å": {"Rb–Br": 3.42, "Rb–Au": 3.46, "Cs–Au": 3.56}, "neighbours": {"Cs": "3 Au at 3.56 Å and 3 Br at 3.59 Å", "Rb": "3 Br at 3.42 Å and 3 Au at 3.46 Å", "Au": "3 Rb at 3.46 Å and 3 Cs at 3.56 Å", "Br": "3 Rb at 3.42 Å and 3 Cs at 3.59 Å [BrRb₃Cs₃ octahedron]"}, "lowest_mixture_of_other_formulas": [{"formula": "CsBr", "space_group": "Pm-3m", "share_of_atoms": 0.5, "formation_energy_eV_per_atom": -2.06, "structure_is_from": "the Materials Project"}, {"formula": "RbAu", "space_group": "Cmcm", "share_of_atoms": 0.5, "formation_energy_eV_per_atom": -0.26, "structure_is_from": "Alexandria"}], "energy_above_that_mixture_meV_per_atom": 74}, "structure": {"cell": {"a": 4.928, "c": 24.638}, "sites": [["Cs", "3a", 0, 0, 0], ["Rb", "3a", 0, 0, 0.4994], ["Au", "3a", 0, 0, 0.2463], ["Br", "3a", 0, 0, 0.7554]], "relaxed_in": "r²SCAN+rVV10", "before_relaxation": {"source": "a calculated one from the Alexandria database", "space_group": "R3m", "cell": {"a": 5.093, "c": 25.244}, "sites": [["Cs", "3a", 0, 0, 0], ["Rb", "3a", 0, 0, 0.4971], ["Au", "3a", 0, 0, 0.2457], ["Br", "3a", 0, 0, 0.7536]]}}, "notes_on_the_results": {"notes": ["The RbAu in the mixture lies 20 meV per atom below a measured form, which is in space group Pm-3m (COD 1517938).", "No moments survive from a start with parallel spins.", "The band gap is indirect, from a point near k = (0.32, 0.35, 0.5) to the zone-boundary point k = (0, 0, 1.5). The least direct gap lies at the zone-boundary point k = (0.5, 0, 0.5). Here k is in the reciprocal axes of the conventional cell."], "on_the_method": {"known_error": "On compounds with a large volume per atom in our tests, it missed measured formation enthalpies by 0.06 eV per atom and volumes by 1.7% on average. Its competing phases and elements may have used any of our builds. Put on one zero, their energies agreed within 0.13 meV per atom in nine of ten, but about one magnetic run in fifty ended in another state."}}, "run_times": {"relaxation_and_ground_state": ["The learned potential PET-MAD, first guess at the structure, which DFT may not use (4 atoms): 10 s on 4 vCPUs (AMD EPYC).", "Our DFT code, r²SCAN+rVV10 single point, 2 runs (4 atoms): 6 s (32 k-points) and 9 s (64 k-points, spin-polarised) on 4 vCPUs (Intel Xeon).", "Our DFT code, r²SCAN+rVV10 relaxation, 2 runs (4 atoms): 13 s (256 k-points, 2 steps) and 19 s (64 k-points, 5 steps) on 4 vCPUs (Intel Xeon).", "Our DFT code, r²SCAN+rVV10 single point with band energies, 2 runs (4 atoms, 64 k-points): 12 s (bands at 38 k-points) and 17 s (bands at 57 k-points) on 4 vCPUs (Intel Xeon).", "Our DFT code, r²SCAN+rVV10+SOC single point with band energies (4 atoms, 32 k-points, bands at 10 k-points): 12 s on 4 vCPUs (Intel Xeon).", "Together these used 6.5 vCPU-minutes."]}}